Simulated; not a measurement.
{"formula": "TiSbS3", "space_group": "Pnma", "property": "band gap", "method": {"name": "HSE06, without phonons or spin–orbit coupling", "program": "dft", "known_error": "In our tests on 44 magnetic insulators of 3d metals, HSE06 missed the measured gap, mostly an edge of absorption, by 0.7 eV on average, and was usually too wide."}, "notes": ["HSE06 can hold up moments and open a false gap in a compound that is really a metal, as many with one d electron or a mixed valence are.", "HSE06 with spin–orbit coupling isn't set up here for magnets.", "Spin–orbit coupling, which is left out, may change this gap.", "The remaining notes are on the crystal's structure and ground state.", "Without a U, r²SCAN+rVV10 can turn an insulating sulfide or selenide with moments into a metal, as r²SCAN did GaV₄S₈ in our tests, though most such metals had no gap in HSE06 either.", "r²SCAN+rVV10 can give a metal moments that are too large, or that the real one lacks, and can choose the wrong order."], "caution": "Some of these results are doubtful; see the notes after them.", "structure": {"cell": {"a": 8.717, "b": 3.618, "c": 13.454}, "sites": [["Ti", "4c", 0.1349, 0.25, 0.0412], ["Sb", "4c", 0.0299, 0.25, 0.6545], ["S", "4c", 0.0112, 0.25, 0.8835], ["S", "4c", 0.1727, 0.25, 0.4905], ["S", "4c", 0.286, 0.25, 0.2049]], "relaxed_in": "r²SCAN+rVV10", "starting_structure": "a calculated one from the Alexandria database"}, "values": {"band_gap_eV": 0.81, "gap_type": "direct", "valence_top_at": "Γ", "conduction_bottom_at": "Γ", "least_direct_gap_eV": 0.81, "band_gap_with_spin_orbit_eV": null, "sizes_of_the_largest_moments_within_atomic_spheres_μB": {"Ti": 0.74}}, "ground_state": {"method": "r²SCAN+rVV10", "program": "dft", "energy_above_hull_meV_per_atom": 33, "band_gap_eV": 0.0, "band_gap_with_spin_orbit_eV": 0.0, "magnetic_order": "ferromagnetic", "kind_of_order_is_decided_in_this_method": false}, "notes_on_the_results": {"notes": ["Both edges belong to the majority spin.", "HSE06's state is the lower of two that were found with the d or f orbitals filled differently, by 3 meV per atom.", "The structure was relaxed as a metal's, since r²SCAN+rVV10 leaves it no gap.", "The remaining notes are on the crystal's structure and ground state.", "The magnetic order is undecided, since the lowest states are too close to rank with confidence."]}, "run_times": {"this_property": ["HSE06 single point with band energies (20 atoms, 32 k-points, bands at 10 k-points, spin-polarised): 95 s on 32 vCPUs (AMD EPYC).", "PBEsol+U single point, 2 runs (20 atoms, 8 k-points, spin-polarised): 13 to 16 s each on 4 vCPUs (AMD EPYC).", "PBEsol+U search for the lowest filling of the orbitals (20 atoms, 8 k-points, spin-polarised, light settings): 4.6 min on 4 vCPUs (AMD EPYC).", "HSE06 single point with band energies, 2 runs (20 atoms, 32 k-points, spin-polarised): 8.2 min (bands at 7 k-points) and 12 min (bands at 10 k-points) on 32 vCPUs (AMD EPYC).", "Together these used 12 vCPU-hours."]}}